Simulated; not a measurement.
{"formula": "Sr0.75Ca0.25WO4", "space_group": "I4_1/a", "property": "random alloy", "of": {"alloy": "Sr1-xCaxWO4", "x": 0.25}, "method": {"name": "r²SCAN on a special quasirandom cell of 120 atoms, at 0 K and without the entropy of mixing; the gap is HSE06's without spin–orbit coupling, self-consistent on one k-point, plus what a dense mesh adds in the end members, and with degenerate band edges averaged", "program": "The DFT code, and icet 4.0 for the arrangement", "known_error": "In our tests on 35 oxides of early transition metals to which it gave over 4 eV, HSE06's gap was always wider than the measured one, mostly an edge of absorption, by 1.0 eV on average; in 15 alloys, mostly of tetrahedral semiconductors, its bowing was 0.2 eV off on average."}, "notes": ["A point with no name holds a band edge of an end member, and in the alloy may lie on a valley's slope.", "The gap with spin–orbit coupling is HSE06's, less the 0.05 eV that the coupling takes from the end members' gaps in r²SCAN, in proportion.", "In our tests two codes' mixing energies differed by up to 1.3 meV per atom, which here would be 0.04 eV in the interaction parameter.", "The distances are means over each shared site's 8 nearest atoms.", "The formation energy is relative to fcc Sr (ferromagnetic in r²SCAN, unlike the real metal; the moments lower that metal by about 8 meV per Sr atom), fcc Ca, bcc W and O₂ molecules.", "Coordinates of k are in the reciprocal axes of the conventional cell."], "values": {"band_gap_eV": 5.97, "band_gap_with_spin_orbit_eV": 5.92, "gap_type": "direct", "valence_top_at": "Γ", "conduction_bottom_at": "Γ", "gaps_to_the_conduction_edge_at_other_points_eV": {"near k = (0.36, 0.54, 0)": 6.22}, "bowing_at_this_x_eV": 0.04, "end_members_gaps_in_this_structure_eV": {"SrWO4": 6.07, "CaWO4": 5.71}, "mixing_energy_meV_per_atom": 4.5, "interaction_parameter_eV_per_shared_site": 0.145, "formation_energy_eV_per_atom": -2.882, "density_g_per_cm3": 6.29, "volume_Å3_per_atom": 14.24, "volume_above_vegards_law_percent": 0.1, "mean_nearest_neighbour_distances_Å": {"Sr–O": 2.58, "Ca–O": 2.5}}, "structure": {"origin_choice": 2, "cell": {"a": 5.385, "c": 11.789}, "sites": [[{"Sr": 0.75, "Ca": 0.25}, "4a", 0, 0.25, 0.125], ["W", "4b", 0, 0.25, 0.625], ["O", "16f", 0.1442, 0.0136, 0.7084]], "relaxed_in": "r²SCAN", "starting_structure": "one between the relaxed SrWO4 and CaWO4, both begun in the structure of SrWO4, which is a calculated one from the Materials Project"}, "ground_state": {"method": "r²SCAN", "program": "dft", "energy_above_hull_meV_per_atom": 5}, "notes_on_the_results": {"notes": ["The structure is the supercell's average, in SrWO4's symmetry, and the atoms lie up to 0.11 Å from its sites. A learned potential took the relaxation's first steps, and DFT finished it."]}, "run_times": {"this_property": ["r²SCAN single point, 4 runs (12 atoms): from 3 s (32 k-points) to 10 s (80 k-points) on 4 vCPUs (AMD EPYC), summing to 24 s.", "r²SCAN relaxation (12 atoms, 75 k-points, 5 steps): 6 s on 4 vCPUs (AMD EPYC).", "r²SCAN single point with band energies, 3 runs (12 atoms): from 6 s (75 k-points, bands at 3 k-points) to 12 s (75 k-points, bands at 49 k-points) on 4 vCPUs (AMD EPYC), summing to 24 s.", "r²SCAN+SOC single point with band energies, 2 runs (12 atoms): 7 s (32 k-points, bands at 6 k-points) and 12 s (10 k-points, bands at 2 k-points) on 4 vCPUs (AMD EPYC).", "The learned potential PET-MAD, first guess at the structure, which DFT may not use (12 atoms): 14 s on 4 vCPUs (AMD EPYC).", "r²SCAN single point, 3 runs (12 atoms): from 11 s (80 k-points) to 13 s (245 k-points) on 4 vCPUs (Intel Xeon), summing to 36 s.", "r²SCAN relaxation (12 atoms, 75 k-points, 5 steps): 15 s on 4 vCPUs (Intel Xeon).", "r²SCAN relaxation (120 atoms, 2×2×2 k-mesh, 4 steps): 1.9 min on 16 vCPUs (Intel Xeon).", "r²SCAN single point with band energies, 3 runs (12 atoms): from 6 s (10 k-points, bands at 2 k-points) to 16 s (75 k-points, bands at 80 k-points) on 4 vCPUs (Intel Xeon), summing to 29 s.", "r²SCAN single point with band energies (120 atoms, 1 k-point, bands at 5 k-points): 46 s on 16 vCPUs (Intel Xeon).", "The learned potential PET-MAD, relaxations of the shaken end members, with the choice of their supercell (120 atoms): 68 s on 4 vCPUs (AMD EPYC).", "HSE06 single point with band energies, 2 runs (12 atoms, bands at 2 k-points): 13 s (32 k-points) and 23 s (10 k-points) on 16 vCPUs (AMD EPYC).", "HSE06 single point with band energies, 2 runs (12 atoms, bands at 2 k-points): 12 s (32 k-points) and 16 s (10 k-points) on 16 vCPUs.", "icet and the learned potential PET-MAD, search for a special quasirandom structure, and its relaxation to start DFT from (120 atoms): 63 s on 4 vCPUs (AMD EPYC).", "r²SCAN+SOC single point with band energies (12 atoms, 10 k-points, bands at 2 k-points): 12 s on 4 vCPUs (Intel Xeon).", "HSE06 single point with unfolded bands (120 atoms, 1 k-point, bands at 2 k-points): 62 min on 16 vCPUs (Intel Xeon).", "Together these used 18 vCPU-hours.", "Of these, the runs added for a random alloy's supercell (methods run: r²SCAN, a learned potential, HSE06, r²SCAN+SOC) used 18 vCPU-hours.", "A calculation may also rest on runs that weren't added for it.", "Its runs, timed or not, include those on its pure end members."]}}